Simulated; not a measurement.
{"subject": "GaAlAs₂ with S on 3.12% of the As sites (6.8×10²⁰ cm⁻³)", "series": ["Dopants on 3.12% of the As sites of GaAlAs₂ (6.8×10²⁰ cm⁻³)", "S on As in GaAlAs₂"], "host": {"name": "GaAlAs₂", "space_group": "P-4m2", "conventional_vectors_ang": {"a": [0.0, -4.014, 0.0], "b": [4.014, 0.0, 0.0], "c": [0.0, 0.0, 5.669]}, "about": "Its lattice was relaxed beforehand in our DFT code, with r²SCAN. It's an ordered model of an alloy whose real crystals are usually disordered.", "conduction_edge_at": "R", "valence_edge_at": "Γ"}, "cell": {"about": "One neutral dopant in a periodic cell with the undoped lattice, so the dopants form an ordered array, all of them substitutional, with no pairs, clusters or compensating defects. It doesn't show whether so much can be dissolved, or how much of it would be active in a real sample. In particular, one neutral dopant can't form a negative DX centre by taking another's electron.", "formula": "Ga16Al16As31S", "nearest_dopants_apart_ang": 11.4, "vectors_ang": [[8.028, 8.028, 0.0], [-8.028, 8.028, 0.0], [0.0, 8.028, 11.338]]}, "structure": {"method": "r²SCAN in VASP 6.6.1 (our patched build), on a k-mesh of 3×3×3, through Γ, with our own optimiser. PBEsol first relaxed 6 starts with no symmetry in a cell of 64 atoms: the dopant on its site, with its neighbours moved out or in, with a bond broken in either of two ways, and shaken. r²SCAN then relaxed the lowest few there, each with the symmetry that it nearly had, and the best once more with no symmetry and a bond stretched. A form with less symmetry is taken only if it's lower by about 0.03 eV. In r²SCAN, a dopant whose valence differs from the replaced atom's began with a moment, and unless one is given lost it, or was lower without it. A hybrid's own relaxation, which wasn't run, might trap a carrier that this leaves free.", "site": "As site, beside 2 Al and 2 Ga", "point_group": "mm2", "keeps_the_site's_symmetry": true, "dopant's_move_ang": 0.03, "bonds_ang": ["Al 2.400", "Al 2.400", "Ga 2.557", "Ga 2.557"], "the_replaced_atom's_bonds_ang": ["Al 2.454", "Al 2.454", "Ga 2.460", "Ga 2.460"], "atoms_near_the_dopant_ang": ["S 0.000 0.000 0.000", "Al 1.966 0.000 1.377", "Al -1.966 0.000 1.377", "Ga 0.000 -2.077 -1.492", "Ga 0.000 2.077 -1.492", "As 1.987 -2.002 2.778", "As -1.987 2.002 2.778", "As 1.987 2.002 2.778", "As -1.987 -2.002 2.778", "As 3.976 0.000 -0.029", "As -3.976 0.000 -0.029", "As 0.000 4.019 -0.015", "As 0.000 -4.019 -0.015", "As -2.016 -1.992 -2.875", "As 2.016 -1.992 -2.875", "As -2.016 1.992 -2.875", "As 2.016 1.992 -2.875"]}, "lattice_strain": {"method": "r²SCAN in VASP 6.6.1 (our patched build): the doped cell's stress, less the undoped cell's and corrected for the plane waves' cutoff and the forces left on its atoms, over the host's stiffness. This is the strain that would free the cell, to first order, averaged over the dopant's orientations. It includes the free carriers' own effect. The bands below are at the undoped lattice, and the gap's further change is the undoped host's under this strain, in r²SCAN.", "known_error": "Against measured lattices, for 17 dopants in Si, Ge, diamond, GaAs, GaSb and two oxides, the median error in the strain over the dopants' density was 0.25 Å³, or 9%, with every sign right, which passed our check. In those oxides, Nb's in SrTiO₃ was 1% too large, and Sn's in In₂O₃ 37% too small. It has no layered host. ", "mean_linear_strain_percent": -0.002, "by_axis_percent": {"across c": -0.014, "along c": 0.021}, "linear_strain_over_the_dopants'_density_ang3": -0.03, "gap's_further_change_eV": 0.0}, "bands": {"method": "Each method is a self-consistent run in VASP 6.6.1 (our patched build) on the structure above, with a Gaussian smearing of 0.08 eV and no spin–orbit coupling. Our own script unfolds its orbitals by projecting them on the host's Bloch states. A doped cell's band edge is where most of the weight of the host's edge state has gone, so the dopant's own states may lie in the gap beyond it. Where the dopant splits degenerate states, an edge or valley is the mean of those that fold onto one k-point of the cell. Changes are from the same cell with no dopant, and an edge's own shift is against the mean potential at the cores of the host's atoms beyond the dopant's neighbours. A share on an atom is that of the weight within all the atoms' spheres. Carriers count as free where over half of their orbital (or 35%, if that gives a whole number of them) lies on the host's few states nearest the edge, or nearly all on its nearest dozen, and the edge itself holds some. Two filled orbitals that share one such state evenly count as one. The plane waves reach 430 eV, with the PAW files Al_GW, As_GW, Ga_d_GW and S_GW. The undoped host's Fermi surface for that many carriers comes from fine k-meshes of its primitive cell, in the same method, at 0 K, and gives the rigid bands' values. The unfolded band's shift and slope at 4 pairs of k-points then give the values with the dopant, and those with the same carriers in a uniform background in its place. Those points lie away from the array's Bragg planes, on HSE06's surface for the nearest of 0.5, 1, 2 or 3 carriers in the cell. An ordered array also slows an orbital just by mixing in the host's states that it folds nearby, as a random alloy wouldn't. So the slope is divided by that which the same mixture of up to 14 of the nearest would have in the rigid bands. The Fermi level and the edges keep the array's repulsion between those states, except among nearly level ones, whose mean is taken. The optical mass is ne²/ε₀ωp², with ωp unscreened, so a measured plasma edge lies lower by about √ε∞. It has no enhancement by phonons. None of these functionals has the carriers' dynamical screening, which narrows a real doped crystal's gap, and only the hybrid has part of their exchange. The absorption edge is the lowest vertical transition that the carriers don't block, whether or not it's allowed, with no excitons or band tails. The band that holds no carriers is taken to shift as its edge does. The array folds host states near the conduction edge onto each other, and the dopant's self-consistent potential mixes them. The scattering potential is the root-mean-square matrix element between those that first become nearly level, about 0.00 eV from the edge and 1.11 Å⁻¹ apart, times the cell's volume. Where a second band is nearly level at the same wavevector, the mean includes the element with it too, which may be zero by symmetry. In the Born approximation the rate of scattering between them goes as its square. It isn't a mobility, and says nothing of scattering between other states. It's left out where the dopant mixes them strongly with further levels.", "known_error": "The masses missed our check against measured plasma energies: for 10 pairs of host and dopant, HSE06's median error was 32%, and the meta-GGAs' 19 to 34%. In HSE06, Mo in In₂O₃ got no mass, and counts as a miss. P in Ge was within 1%, Sn in In₂O₃ about 10% too light, C in GaAs 45% too heavy, and Nb in SrTiO₃ 65% too light. Two labs' masses for Al in ZnO themselves differ by a factor of 1.8. The rise of the absorption edge, or of the Fermi level over the valence edge, missed our check: for 10 donors in oxides and GaN, HSE06's was always above the measured one, by a median of 0.24 eV, or 82%, and the meta-GGAs' by 0.23 to 0.29 eV. It had the right order in 39 of the 41 pairs of one lab's samples that differ by over 0.05 eV. The gap's narrowing by carriers missed our check: for Si in β-Ga₂O₃ and Zn in GaAs, HSE06 gave only about 12% of that inferred from measurements, and the meta-GGAs about 5%. In our tests on F in ZnO and Al in Si, a cutoff of 620 eV with finer grids moved the meta-GGAs' change of gap, Fermi level and mass by at most 1%. For Al in 54 atoms of Si, a finer k-mesh moved HSE06's by 3%, 1% and under 1%. The array's shape matters. For 147 dopants in two shapes of cell, scaled to one concentration, r²SCAN's change of gap differed by a median of 0.012 eV (28% of it), and for one in ten by over 0.04 eV, or more than its own size. Between two shapes of cell, for 120 donors and acceptors in r²SCAN, the dopant's effect on the Fermi level differed by a median of 0.006 eV (2% of its depth), and for one in ten by over 0.04 eV (9%). Its effect on the mass differed by under 4% of the mass for nine in ten. ", "HSE06, a screened hybrid": {"k_mesh": "2×2×2, shifted off Γ", "spin": "It was run without spin.", "outcome": "Each dopant gives 1 free electron to the host's conduction band, or 6.8×10²⁰ cm⁻³.", "undoped_gap_eV": 1.825, "gap_change_eV": -0.024, "conduction_edge": {"shift_eV": -0.097, "weight_kept_percent": 95, "on_the_dopant_percent": 2.0, "split_between": [{"shift_eV": -0.264, "weight_percent": 27}, {"shift_eV": -0.048, "weight_percent": 49}, {"shift_eV": 0.012, "weight_percent": 19}]}, "valence_edge": {"shift_eV": -0.073, "weight_kept_percent": 97, "on_the_dopant_percent": 1.1}, "next_valleys": [{"band": "conduction", "at": "Γ", "from_the_edge_when_undoped_eV": 0.051, "change_eV": -0.035}, {"band": "conduction", "at": "0.94 of the way from Γ to M", "from_the_edge_when_undoped_eV": 0.254, "change_eV": 0.046}], "free_electrons": {"with_the_dopant": {"fermi_level_above_the_conduction_edge_eV": 0.423, "fermi_level_above_the_valence_edge_eV": 2.224, "absorption_edge's_rise_eV": 0.352, "optical_mass_in_electron_masses": 0.329, "unscreened_plasma_energy_eV": 1.69}, "undoped_in_a_uniform_background": {"gap_change_eV": -0.018, "fermi_level_above_the_conduction_edge_eV": 0.395, "absorption_edge's_rise_eV": 0.33, "optical_mass_in_electron_masses": 0.322, "unscreened_plasma_energy_eV": 1.71}, "undoped_with_rigid_bands": {"fermi_level_above_the_conduction_edge_eV": 0.4, "absorption_edge's_rise_eV": 0.353, "optical_mass_in_electron_masses": 0.324, "optical_mass_by_axis": {"across c": 0.306, "along c": 0.367}, "unscreened_plasma_energy_eV": 1.71, "states_at_the_fermi_level_per_eV_cm3": 4.9e+21}}, "band_at_the_fermi_surface": {"slope_over_the_undoped_band's": 0.99, "at_each_pair_of_k_points": [1.0, 1.0, 0.97, 0.98], "with_only_the_seven_nearest_put_down_to_the_array": 0.98, "with_the_array's_own_slowing": 0.96, "weight_kept_percent": 90, "on_the_dopant_percent": 3.4, "mostly_in_its_shell": "s", "on_the_replaced_atom_when_undoped_percent": 1.1}, "scattering_potential_for_electrons_eV_ang3": 98.0}, "r²SCAN, a meta-GGA": {"k_mesh": "5×5×5, through Γ", "spin": "It was run without spin.", "outcome": "Each dopant gives 1 free electron to the host's conduction band, or 6.8×10²⁰ cm⁻³.", "undoped_gap_eV": 1.448, "gap_change_eV": -0.007, "conduction_edge": {"shift_eV": -0.08, "weight_kept_percent": 96, "on_the_dopant_percent": 2.1, "split_between": [{"shift_eV": -0.204, "weight_percent": 31}, {"shift_eV": -0.043, "weight_percent": 49}, {"shift_eV": 0.039, "weight_percent": 17}]}, "valence_edge": {"shift_eV": -0.073, "weight_kept_percent": 97, "on_the_dopant_percent": 1.1}, "next_valleys": [{"band": "conduction", "at": "Γ", "from_the_edge_when_undoped_eV": 0.074, "change_eV": -0.027}, {"band": "conduction", "at": "0.94 of the way from Γ to M", "from_the_edge_when_undoped_eV": 0.304, "change_eV": 0.031}], "free_electrons": {"with_the_dopant": {"fermi_level_above_the_conduction_edge_eV": 0.45, "fermi_level_above_the_valence_edge_eV": 1.891, "absorption_edge's_rise_eV": 0.372, "optical_mass_in_electron_masses": 0.336, "unscreened_plasma_energy_eV": 1.67}, "undoped_in_a_uniform_background": {"gap_change_eV": -0.003, "fermi_level_above_the_conduction_edge_eV": 0.434, "absorption_edge's_rise_eV": 0.36, "optical_mass_in_electron_masses": 0.327, "unscreened_plasma_energy_eV": 1.7}, "undoped_with_rigid_bands": {"fermi_level_above_the_conduction_edge_eV": 0.44, "absorption_edge's_rise_eV": 0.368, "optical_mass_in_electron_masses": 0.328, "optical_mass_by_axis": {"across c": 0.305, "along c": 0.386}, "unscreened_plasma_energy_eV": 1.7, "states_at_the_fermi_level_per_eV_cm3": 5e+21}, "rigid_bands'_change_with_spin_orbit_coupling": {"fermi_level's_depth_eV": -0.001, "optical_mass_percent": 0}}, "band_at_the_fermi_surface": {"slope_over_the_undoped_band's": 0.97, "at_each_pair_of_k_points": [0.99, 0.99, 0.95, 0.98], "with_only_the_seven_nearest_put_down_to_the_array": 0.97, "with_the_array's_own_slowing": 0.97, "weight_kept_percent": 90, "on_the_dopant_percent": 3.6, "mostly_in_its_shell": "s", "on_the_replaced_atom_when_undoped_percent": 1.1}, "scattering_potential_for_electrons_eV_ang3": 84.0}, "TASK, a meta-GGA made for band gaps": {"k_mesh": "5×5×5, through Γ", "spin": "It was run without spin.", "outcome": "Each dopant gives 1 free electron to the host's conduction band, or 6.8×10²⁰ cm⁻³.", "undoped_gap_eV": 1.996, "gap_change_eV": -0.021, "conduction_edge": {"shift_eV": -0.098, "weight_kept_percent": 95, "on_the_dopant_percent": 2.5, "split_between": [{"shift_eV": -0.191, "weight_percent": 38}, {"shift_eV": -0.063, "weight_percent": 47}, {"shift_eV": 0.098, "weight_percent": 10}]}, "valence_edge": {"shift_eV": -0.076, "weight_kept_percent": 97, "on_the_dopant_percent": 1.1}, "next_valleys": [{"band": "conduction", "at": "Γ", "from_the_edge_when_undoped_eV": 0.16, "change_eV": -0.012}, {"band": "conduction", "at": "0.94 of the way from Γ to M", "from_the_edge_when_undoped_eV": 0.352, "change_eV": 0.034}], "free_electrons": {"with_the_dopant": {"fermi_level_above_the_conduction_edge_eV": 0.463, "fermi_level_above_the_valence_edge_eV": 2.438, "optical_mass_in_electron_masses": 0.349, "unscreened_plasma_energy_eV": 1.64}, "undoped_in_a_uniform_background": {"gap_change_eV": -0.017, "fermi_level_above_the_conduction_edge_eV": 0.459, "optical_mass_in_electron_masses": 0.335, "unscreened_plasma_energy_eV": 1.68}, "undoped_with_rigid_bands": {"fermi_level_above_the_conduction_edge_eV": 0.464, "optical_mass_in_electron_masses": 0.336, "optical_mass_by_axis": {"across c": 0.318, "along c": 0.378}, "unscreened_plasma_energy_eV": 1.68, "states_at_the_fermi_level_per_eV_cm3": 4.3e+21}}, "band_at_the_fermi_surface": {"slope_over_the_undoped_band's": 0.96, "at_each_pair_of_k_points": [0.96, 0.98, 0.94, 0.98], "with_only_the_seven_nearest_put_down_to_the_array": 0.96, "with_the_array's_own_slowing": 0.96, "weight_kept_percent": 83, "on_the_dopant_percent": 4.4, "mostly_in_its_shell": "p", "on_the_replaced_atom_when_undoped_percent": 1.2}, "scattering_potential_for_electrons_eV_ang3": 85.0}, "LAK, a meta-GGA made for gaps and bonding": {"k_mesh": "5×5×5, through Γ", "spin": "It was run without spin.", "outcome": "Each dopant gives 1 free electron to the host's conduction band, or 6.8×10²⁰ cm⁻³.", "undoped_gap_eV": 1.811, "gap_change_eV": -0.012, "conduction_edge": {"shift_eV": -0.084, "weight_kept_percent": 95, "on_the_dopant_percent": 2.5, "split_between": [{"shift_eV": -0.2, "weight_percent": 34}, {"shift_eV": -0.046, "weight_percent": 48}, {"shift_eV": 0.089, "weight_percent": 13}]}, "valence_edge": {"shift_eV": -0.072, "weight_kept_percent": 97, "on_the_dopant_percent": 1.1}, "next_valleys": [{"band": "conduction", "at": "Γ", "from_the_edge_when_undoped_eV": 0.143, "change_eV": -0.03}, {"band": "conduction", "at": "0.94 of the way from Γ to M", "from_the_edge_when_undoped_eV": 0.248, "change_eV": 0.037}], "free_electrons": {"with_the_dopant": {"fermi_level_above_the_conduction_edge_eV": 0.406, "fermi_level_above_the_valence_edge_eV": 2.206, "absorption_edge's_rise_eV": 0.253, "optical_mass_in_electron_masses": 0.36, "unscreened_plasma_energy_eV": 1.62}, "undoped_in_a_uniform_background": {"gap_change_eV": -0.003, "fermi_level_above_the_conduction_edge_eV": 0.388, "absorption_edge's_rise_eV": 0.244, "optical_mass_in_electron_masses": 0.353, "unscreened_plasma_energy_eV": 1.64}, "undoped_with_rigid_bands": {"fermi_level_above_the_conduction_edge_eV": 0.391, "absorption_edge's_rise_eV": 0.25, "optical_mass_in_electron_masses": 0.353, "optical_mass_by_axis": {"across c": 0.335, "along c": 0.395}, "unscreened_plasma_energy_eV": 1.64, "states_at_the_fermi_level_per_eV_cm3": 5.3e+21}}, "band_at_the_fermi_surface": {"slope_over_the_undoped_band's": 0.98, "at_each_pair_of_k_points": [1.0, 0.99, 0.94, 1.0], "with_only_the_seven_nearest_put_down_to_the_array": 0.97, "with_the_array's_own_slowing": 0.92, "weight_kept_percent": 89, "on_the_dopant_percent": 3.7, "mostly_in_its_shell": "s", "on_the_replaced_atom_when_undoped_percent": 1.1}, "scattering_potential_for_electrons_eV_ang3": 93.0}, "agreement": "The methods agree on the number of free carriers. At the undoped lattice the gap narrows in HSE06, TASK and LAK, and changes by no more than 0.01 eV in r²SCAN. Against the rigid bands', the optical mass changes by no more than 8% in HSE06, r²SCAN, TASK and LAK."}, "run_times": ["PBEsol relaxation of a doped cell in VASP, 6 runs (64 atoms): 282 to 538 s each on 8 vCPUs (AMD EPYC, Intel Xeon).", "r²SCAN relaxation of a doped cell in VASP, 2 runs (64 atoms): 1,695 to 4,580 s each on 32 vCPUs (AMD EPYC).", "r²SCAN bands of the doped cell in VASP (64 atoms): 2,247 s on 32 vCPUs (Intel Xeon).", "r²SCAN stress of the doped cell in VASP (64 atoms): 2,478 s on 32 vCPUs (AMD EPYC).", "r²SCAN stress of the undoped cell in VASP (64 atoms): 1,414 s on 32 vCPUs (AMD EPYC).", "r²SCAN bands of the undoped cell in VASP (64 atoms): 1,501 s on 32 vCPUs (AMD EPYC).", "r²SCAN bands of the undoped cell with carriers in a uniform background in VASP (64 atoms): 1,294 s on 32 vCPUs (AMD EPYC).", "TASK bands of the doped cell in VASP (64 atoms): 1,354 s on 32 vCPUs (AMD EPYC).", "TASK bands of the undoped cell in VASP (64 atoms): 2,260 s on 32 vCPUs (Intel Xeon).", "TASK bands of the undoped cell with carriers in a uniform background in VASP (64 atoms): 1,505 s on 32 vCPUs (AMD EPYC).", "LAK bands of the doped cell in VASP (64 atoms): 1,678 s on 32 vCPUs (AMD EPYC).", "LAK bands of the undoped cell in VASP (64 atoms): 807 s on 32 vCPUs (AMD EPYC).", "LAK bands of the undoped cell with carriers in a uniform background in VASP (64 atoms): 1,355 s on 32 vCPUs (AMD EPYC).", "HSE06 bands of the doped cell in VASP (64 atoms): 6,693 s on 32 vCPUs (AMD EPYC).", "HSE06 bands of the undoped cell in VASP (64 atoms): 5,995 s on 32 vCPUs (AMD EPYC).", "HSE06 bands of the undoped cell with carriers in a uniform background in VASP (64 atoms): 5,179 s on 32 vCPUs (AMD EPYC)."]}